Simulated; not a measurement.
{"title": "Te (adatom) + Si (top layer) → Te (top layer) + Si (adatom), on Si₀.₇₅Ge₀.₂₅(001)-2×1, strained to the lattice of Si (−1.0%), with its path", "sort": "an adatom's exchange into the top layer", "process": "epitaxy on Si₀.₇₅Ge₀.₂₅ from the vapour, or its doping, pretreatment or contamination", "equation": "Te (adatom) + Si (top layer) → Te (top layer) + Si (adatom)", "surface": "Si₀.₇₅Ge₀.₂₅(001)-2×1, strained to the lattice of Si (−1.0%): rows of dimers, eight to a cell. It is clean. Before the step it holds one adatom, in the lowest place that was found outside the top layer. The displaced atom ends wherever the lowest path that was found leaves it, which needn't be its own lowest place.", "series": [{"series": "an adatom's exchange into the top layer, as the dopant changes (crystal: Si₀.₇₅Ge₀.₂₅; face: (001)-2×1; cover: none; strain: that of growth on Si)", "what_changes": "the dopant", "here": "Te"}, {"series": "an adatom's exchange into the top layer, as the crystal changes (dopant: Te; face: (001)-2×1; cover: none; strain: that of growth on Si)", "what_changes": "the crystal", "here": "Si₀.₇₅Ge₀.₂₅"}], "method": {"slab": "The slab has 7 atomic layers, and was built, before its strain, at the weighted mean of the r²SCAN+rVV10 lattice constants of Si and Ge. Its atoms are in one fixed random arrangement, apart from the site's, and other arrangements would give other values. Its lowest two layers are held, as is the underside's ending of H. The top's reconstruction and cover were chosen, and weren't tested against others. For this record DFT relaxed all but the 64 held atoms of the slab's 145 (Ge₂₇Si₈₅H₃₂Te), in a periodic cell of 15.37 by 15.37 Å at 90° (2.36 nm²) that is 25 Å high.", "dft": "Plane-wave PAW DFT in our DFT code, with a cutoff of 510 eV (around which the plane waves fade out), the single k-point (0.25, 0.25), Gaussian smearing of 0.02 eV and a dipole correction. Structures were converged on r²SCAN+rVV10's own forces, to 0.03 eV/Å unless a doubt says otherwise, by our optimiser, in which a learned potential only chooses the next point. Each energy is then a single point with a search for lower electronic states, magnetic ones included. The values in HSE06-D3(BJ), rev-vdW-DF2 and RPBE are such single points on r²SCAN+rVV10's structures, and not those methods' own minima or saddles. RPBE has no dispersion term, so can put a state that dispersion binds, as it does a large adsorbed molecule, far too high.", "search": "Paths were searched with the potential PET-MAD (PET-MAD-S 1.6, learned from r²SCAN without spin), with D3(BJ) added. It relaxed 32 chains of images to 8 given ends, and found 29 paths, repeats included. 6 of the lowest paths were then tried in DFT. The record gives one that runs downhill from the gas if there is one, and otherwise the lowest, preferring those without side reactions. Each saddle has a negative curvature in DFT, and was followed down on both sides. A lower path, or another reaction altogether, may exist. For the product, DFT also began from a like step's form, with this step's elements put in and relaxed on a learned potential.", "zero_point_terms": "They are harmonic, from the vibrations of 5 atoms at and around the reacting bonds, with all the others held. Each is for r²SCAN+rVV10's own states, and needn't suit a method whose value is between others. ", "warnings": "The optimiser's points go through the program's interface for dynamics, which can warn of a trajectory's energy whenever the search jumps to an unrelated structure. A real change of electronic state at a given structure shows against its single point, and is then listed as a doubt."}, "known_errors": ["This sort of step hasn't been checked against measurements. Where 17 of our saddles' energies from the gas were set against experiments, mostly for small molecules on silicon and metals, r²SCAN+rVV10 was off by 0.38 eV on average (70% of their mean size), and too low in 16. On the same structures the error was 0.30 eV (55%) in rev-vdW-DF2, 0.28 eV (51%) in RPBE.", "In 94 random steps of this kind, a second search with two to four times the tries found a path more than 0.1 eV lower, or one with no barrier, in 6, where barriers averaged 1.0 eV. Six slower ones hadn't ended, and neither search can find a mechanism that wasn't among its routes.", "On our structures, mostly of non-metals, VASP's single points repeated 133 of r²SCAN+rVV10's barriers to 0.008 eV on average (1% of their mean size), and 159 reaction energies to 0.012 eV (1%). A finer k-mesh moved such values by under 0.01 eV on average (under 1%), and by 0.17 eV at most.", "Energies are electronic ones, extrapolated to no smearing, with no zero-point, thermal or entropy terms and no spin–orbit coupling. They hold for this slab and coverage, and the slab's size wasn't varied for this case."], "doubts": ["Some of these results are doubtful; see the notes after them."], "reacting_bonds": {"site_and_mechanism": "the Te adatom takes a top Si atom's place, and pushes it out onto the surface"}, "outcome": "7 saddles were found on the path.", "values": [{"quantity": "barrier", "definition": "The energy of saddle 5 less that of intermediate 1. It's the path's largest rise from a minimum to a later saddle. In HSE06-D3(BJ), rev-vdW-DF2 and RPBE, another of the path's saddles or minima gives a larger value, which is the one given.", "eV": {"r²SCAN+rVV10": 1.97, "HSE06-D3(BJ)": 2.01, "rev-vdW-DF2": 1.76, "RPBE": 2.01}, "agreement": "The slab's 3 methods with dispersion span 0.25 eV, or 13% of r²SCAN+rVV10's value.", "zero_point_term_to_add_eV": {"r²SCAN+rVV10": -0.04}}, {"quantity": "reverse barrier", "definition": "The energy of saddle 5 less that of the path's end. It's the largest such rise on the way back from the path's end. In HSE06-D3(BJ), rev-vdW-DF2 and RPBE, another of the path's saddles or minima gives a larger value, which is the one given.", "eV": {"r²SCAN+rVV10": 1.03, "HSE06-D3(BJ)": 1.15, "rev-vdW-DF2": 1.01, "RPBE": 1.11}, "agreement": "The slab's 3 methods with dispersion span 0.14 eV, or 14% of r²SCAN+rVV10's value.", "zero_point_term_to_add_eV": {"r²SCAN+rVV10": -0.01}}, {"quantity": "reaction energy", "definition": "The energy of the path's end less that of the surface before the step. It's negative where the step releases energy. The product is the minimum in which this path ends, and may not be the lowest.", "eV": {"r²SCAN+rVV10": 0.91, "HSE06-D3(BJ)": 0.86, "rev-vdW-DF2": 0.7, "RPBE": 0.85}, "agreement": "The slab's 3 methods with dispersion agree on the sign, and span 0.21 eV, or 23% of r²SCAN+rVV10's value. RPBE, without dispersion, has the same sign as r²SCAN+rVV10.", "zero_point_term_to_add_eV": {"r²SCAN+rVV10": -0.03}}, {"quantity": "reaction energy to the lowest product found", "definition": "The same equation's energy, to the lowest product found, which DFT relaxed from a form that this or a like step had reached. This case's series take this value. In it Si9 is bonded to Si10, Si6 and Si22; Te145 is bonded to Si25, Si21 and Si10.", "eV": {"r²SCAN+rVV10": 0.39, "HSE06-D3(BJ)": 0.37, "rev-vdW-DF2": 0.29, "RPBE": 0.44}, "agreement": "The slab's 3 methods with dispersion agree on the sign, and span 0.10 eV, or 26% of r²SCAN+rVV10's value. RPBE, without dispersion, has the same sign as r²SCAN+rVV10."}], "rate_constants": {"about": "log₁₀ of rates in s⁻¹ over one saddle at one site, by harmonic transition-state theory. Each takes its method's energies, and r²SCAN+rVV10's quantum vibrations of the atoms that the zero-point terms cover, with those under 50 cm⁻¹ raised to that. The spread is that of the methods with dispersion. It isn't the whole error, since tunnelling, other paths, anharmonic motion and the other atoms' entropy are left out. None is given where a barrier is too low for the theory, or from a molecule that the method binds by under 3kT. They haven't been checked against measurements, and aren't rates of growth or etching.", "tables": [{"of": "From intermediate 1 over saddle 5. In HSE06-D3(BJ), rev-vdW-DF2 and RPBE another saddle or minimum gives a larger rise, so there the step is probably slower. ", "rates": [{"celsius": 400, "log10_per_second": {"r²SCAN+rVV10": -1.7, "HSE06-D3(BJ)": -0.8, "rev-vdW-DF2": 0.5, "RPBE": -0.8}, "spread_in_decades": 2.2}, {"celsius": 600, "log10_per_second": {"r²SCAN+rVV10": 1.7, "HSE06-D3(BJ)": 2.4, "rev-vdW-DF2": 3.3, "RPBE": 2.4}, "spread_in_decades": 1.6}, {"celsius": 800, "log10_per_second": {"r²SCAN+rVV10": 3.8, "HSE06-D3(BJ)": 4.4, "rev-vdW-DF2": 5.2, "RPBE": 4.3}, "spread_in_decades": 1.4}, {"celsius": 1000, "log10_per_second": {"r²SCAN+rVV10": 5.3, "HSE06-D3(BJ)": 5.7, "rev-vdW-DF2": 6.4, "RPBE": 5.7}, "spread_in_decades": 1.1}]}, {"of": "Backwards from the path's end over saddle 5. In HSE06-D3(BJ), rev-vdW-DF2 and RPBE another saddle or minimum gives a larger rise, so there the step is probably slower. ", "rates": [{"celsius": 400, "log10_per_second": {"r²SCAN+rVV10": 5.0, "HSE06-D3(BJ)": 5.2, "rev-vdW-DF2": 5.7, "RPBE": 5.5}, "spread_in_decades": 0.7}, {"celsius": 600, "log10_per_second": {"r²SCAN+rVV10": 6.7, "HSE06-D3(BJ)": 6.9, "rev-vdW-DF2": 7.3, "RPBE": 7.2}, "spread_in_decades": 0.6}, {"celsius": 800, "log10_per_second": {"r²SCAN+rVV10": 7.8, "HSE06-D3(BJ)": 8.0, "rev-vdW-DF2": 8.3, "RPBE": 8.2}, "spread_in_decades": 0.5}, {"celsius": 1000, "log10_per_second": {"r²SCAN+rVV10": 8.6, "HSE06-D3(BJ)": 8.7, "rev-vdW-DF2": 9.0, "RPBE": 8.9}, "spread_in_decades": 0.4}]}]}, "notes": ["HSE06-D3(BJ)'s values are less sure, since the program warned of the surface before the step, saddle 1, intermediate 1, saddle 2, saddle 3, saddle 4, saddle 5, saddle 6, saddle 7 and the path's end (dispersion reference change)."], "states": {"about": "All of these are r²SCAN+rVV10's, unless a key names another method. An atom's number is its place in the cell, and a bonded neighbour is any atom within about 1.3 times the sum of the covalent radii, which at a saddle can be a mere contact. Energies count from the surface before the step, with any arriving gas far away. An imaginary wavenumber is from DFT's curvature along a direction that the optimiser's model gave, so its size is a lower limit. Bader's charges are left out where their basins were doubtful, and on a slab with covalent bonds between like atoms, where their signs can mislead. Löwdin's are on another scale, and are too positive by the electrons that their orbitals miss, as their mean shows. Atoms' moments are Hirshfeld's. A slab's gap and edges are those of the whole thin slab at its k-points, surface states and underside included, so they aren't the material's own. Those points omit Γ, so they can overstate even the slab's gap, and serve only to compare states. The dipole is the whole cell's, and is positive where its positive end is on top.", "in_order": [{"state": "the surface before the step", "is": "a minimum", "energy_eV": 0.0, "bonded_neighbours_Å": {"Si9": "Si10 2.34, Si21 2.34, Si25 2.35, Te145 2.54", "Te145": "Si10 2.51, Si9 2.54"}, "loewdin_charges_e": {"Si9": 0.09, "Te145": -0.01, "mean of all atoms": 0.04}, "gap_eV": {"r²SCAN+rVV10": 0.73, "HSE06-D3(BJ)": 1.11}, "band_edges_from_the_vacuum_eV": {"r²SCAN+rVV10": {"highest_filled": -5.32, "lowest_empty": -4.59}, "HSE06-D3(BJ)": {"highest_filled": -5.49, "lowest_empty": -4.37}}, "dipole_e_Å": -0.23}, {"state": "the path's start", "is": "a minimum", "energy_eV": 0.0}, {"state": "saddle 1", "is": "a saddle", "energy_eV": 0.17, "imaginary_wavenumber_per_cm": 106, "bonded_neighbours_Å": {"Si9": "Si10 2.33, Si21 2.34, Si25 2.34, Te145 2.54", "Te145": "Si10 2.51, Si9 2.54"}, "loewdin_charges_e": {"Si9": 0.09, "Te145": 0.0, "mean of all atoms": 0.04}, "moments_muB": {"cell": 0.0, "Si13": -0.4, "Ge14": 0.38}, "gap_eV": {"r²SCAN+rVV10": 0.52, "HSE06-D3(BJ)": 0.83}, "dipole_e_Å": -0.2}, {"state": "intermediate 1", "is": "a minimum", "energy_eV": -0.02, "bonded_neighbours_Å": {"Si9": "Si10 2.34, Si25 2.34, Si21 2.34, Te145 2.52", "Te145": "Si9 2.52, Si10 2.53"}, "loewdin_charges_e": {"Si9": 0.09, "Te145": -0.01, "mean of all atoms": 0.04}, "gap_eV": {"r²SCAN+rVV10": 0.74, "HSE06-D3(BJ)": 1.12}, "dipole_e_Å": -0.24}, {"state": "saddle 2", "is": "a saddle", "energy_eV": 0.99, "imaginary_wavenumber_per_cm": 103, "bonded_neighbours_Å": {"Si9": "Si10 2.31, Si21 2.31, Si25 2.35, Te145 2.56", "Te145": "Si9 2.56, Si5 2.78, Si10 3.08"}, "loewdin_charges_e": {"Si9": 0.11, "Te145": 0.06, "mean of all atoms": 0.04}, "moments_muB": {"cell": 0.0, "Si6": -0.55, "Si10": 0.25, "Si5": 0.19}, "gap_eV": {"r²SCAN+rVV10": 0.4, "HSE06-D3(BJ)": 0.65}, "dipole_e_Å": -0.19, "other_bonds_since_the_reactants": "Si5–Te145 formed"}, {"state": "intermediate 2", "is": "a minimum", "energy_eV": 0.46, "other_bonds_since_the_reactants": "Si5–Te145 formed, and Si10–Te145 parted"}, {"state": "saddle 3", "is": "a saddle", "energy_eV": 1.56, "imaginary_wavenumber_per_cm": 140, "bonded_neighbours_Å": {"Si9": "Si25 2.33, Si10 2.34, Si21 2.51, Te145 2.47", "Te145": "Si9 2.47, Si21 2.79"}, "loewdin_charges_e": {"Si9": 0.15, "Te145": 0.0, "mean of all atoms": 0.04}, "moments_muB": {"cell": 0.0, "Si10": 0.31, "Te145": -0.16}, "gap_eV": {"r²SCAN+rVV10": 0.44, "HSE06-D3(BJ)": 0.7}, "dipole_e_Å": -0.29, "other_bonds_since_the_reactants": "Si21–Te145 formed, and Si10–Te145 parted"}, {"state": "intermediate 3", "is": "a minimum", "energy_eV": 1.47, "other_bonds_since_the_reactants": "Si21–Te145 formed, and Si10–Te145 parted"}, {"state": "saddle 4", "is": "a saddle", "energy_eV": 1.91, "imaginary_wavenumber_per_cm": 132, "bonded_neighbours_Å": {"Si9": "Si10 2.24, Si25 2.34, Te145 2.47", "Te145": "Si9 2.47, Si21 2.57"}, "loewdin_charges_e": {"Si9": 0.03, "Te145": 0.05, "mean of all atoms": 0.04}, "moments_muB": {"cell": 0.0, "Si10": 0.25, "Si9": -0.25}, "gap_eV": {"r²SCAN+rVV10": 0.49, "HSE06-D3(BJ)": 0.81}, "dipole_e_Å": -0.27, "other_bonds_since_the_reactants": "Si13–Si45 and Si21–Te145 formed, and Si9–Si21 and Si10–Te145 parted"}, {"state": "intermediate 4", "is": "a minimum", "energy_eV": 1.85, "other_bonds_since_the_reactants": "Si21–Te145 formed, and Si9–Si21 and Si10–Te145 parted"}, {"state": "saddle 5", "is": "a saddle", "energy_eV": 1.94, "imaginary_wavenumber_per_cm": 55, "bonded_neighbours_Å": {"Si9": "Si10 2.32, Si25 2.59, Si13 2.90, Te145 2.62", "Te145": "Si21 2.57, Si9 2.62, Si25 2.90"}, "loewdin_charges_e": {"Si9": -0.01, "Te145": 0.13, "mean of all atoms": 0.04}, "gap_eV": {"r²SCAN+rVV10": 0.55, "HSE06-D3(BJ)": 0.88}, "dipole_e_Å": -0.25, "other_bonds_since_the_reactants": "Si9–Si13, Si21–Te145 and Si25–Te145 formed, and Si9–Si21 and Si10–Te145 parted"}, {"state": "intermediate 5", "is": "a minimum", "energy_eV": 1.81, "other_bonds_since_the_reactants": "Si9–Si13, Si21–Te145 and Si25–Te145 formed, and Si9–Si21, Si9–Si25 and Si10–Te145 parted"}, {"state": "saddle 6", "is": "a saddle", "energy_eV": 1.86, "imaginary_wavenumber_per_cm": 45, "bonded_neighbours_Å": {"Si9": "Si10 2.30, Si13 2.56, Te145 2.61", "Te145": "Si9 2.61, Si25 2.61, Si21 2.62"}, "loewdin_charges_e": {"Si9": 0.03, "Te145": 0.24, "mean of all atoms": 0.04}, "gap_eV": {"r²SCAN+rVV10": 0.61, "HSE06-D3(BJ)": 0.94}, "dipole_e_Å": -0.26, "other_bonds_since_the_reactants": "Si9–Si13, Si21–Te145 and Si25–Te145 formed, and Si9–Si21, Si9–Si25 and Si10–Te145 parted"}, {"state": "intermediate 6", "is": "a minimum", "energy_eV": 1.85, "other_bonds_since_the_reactants": "Si9–Si13, Si21–Te145 and Si25–Te145 formed, and Si9–Si21 and Si10–Te145 parted"}, {"state": "saddle 7", "is": "a saddle", "energy_eV": 1.91, "imaginary_wavenumber_per_cm": 83, "bonded_neighbours_Å": {"Si9": "Si10 2.37, Si13 2.48, Si26 2.89, Te145 2.74, Ge14 2.85", "Te145": "Si25 2.58, Si21 2.62, Si9 2.74"}, "loewdin_charges_e": {"Si9": 0.17, "Te145": 0.16, "mean of all atoms": 0.04}, "gap_eV": {"r²SCAN+rVV10": 0.57, "HSE06-D3(BJ)": 0.9}, "dipole_e_Å": -0.23, "other_bonds_since_the_reactants": "Si9–Si13, Si9–Ge14, Si9–Si26, Si21–Te145 and Si25–Te145 formed, and Si9–Si21, Si9–Si25 and Si10–Te145 parted"}, {"state": "the path's end", "is": "a minimum", "energy_eV": 0.91, "bonded_neighbours_Å": {"Si9": "Ge14 2.31, Si13 2.32", "Te145": "Si25 2.60, Si21 2.62, Si10 2.72"}, "loewdin_charges_e": {"Si9": 0.13, "Te145": 0.26, "mean of all atoms": 0.04}, "gap_eV": {"r²SCAN+rVV10": 0.57, "HSE06-D3(BJ)": 0.93}, "dipole_e_Å": -0.24, "other_bonds_since_the_reactants": "Si9–Si13, Si9–Ge14, Si21–Te145 and Si25–Te145 formed, and Si9–Si10, Si9–Si21, Si9–Si25 and Si9–Te145 parted"}]}, "structures": {"about": "Positions in Å of the reacting groups and the atoms that hold them, with the vacuum along +z. The slab is periodic in its plane, so two bonded atoms may be printed a cell apart. The minima and saddles are r²SCAN+rVV10's.", "the path's start": "Si5 0.58 3.87 15.48; Si9 0.66 7.70 14.97; Si10 3.00 7.67 15.01; Si13 0.52 11.54 15.46; Ge14 2.81 11.60 14.77; Si21 0.14 5.65 13.96; Si25 0.11 9.74 13.95; Si26 3.74 9.59 13.92; Te145 1.84 7.68 17.23", "saddle 1": "Si5 0.58 3.88 15.49; Si9 0.69 7.66 15.00; Si10 3.03 7.66 15.03; Si13 0.70 11.55 15.15; Ge14 3.03 11.60 14.95; Si21 0.15 5.64 13.96; Si25 0.10 9.65 13.92; Si26 3.73 9.59 13.93; Te145 1.86 7.66 17.25", "saddle 2": "Si5 0.87 4.16 15.27; Si9 0.79 7.61 14.89; Si10 3.10 7.66 14.97; Si13 1.13 11.58 14.74; Ge14 3.39 11.60 15.52; Si21 0.15 5.73 13.70; Si25 0.06 9.65 13.99; Si26 3.74 9.72 14.02; Te145 1.28 6.27 17.03", "saddle 3": "Si5 0.66 3.83 15.48; Si9 0.89 7.81 15.03; Si10 3.22 7.74 15.27; Si13 1.18 11.59 14.68; Ge14 3.42 11.58 15.48; Si21 0.07 5.64 14.08; Si25 0.16 9.68 13.84; Si26 3.71 9.65 13.97; Te145 -1.19 7.05 16.13", "saddle 4": "Si5 0.60 3.75 15.49; Si9 1.05 8.42 15.60; Si10 3.06 7.77 14.84; Si13 1.22 11.74 14.62; Ge14 3.45 11.62 15.52; Si21 -0.01 5.51 14.05; Si25 0.25 9.79 13.88; Si26 3.78 9.77 13.92; Te145 -0.97 7.03 15.89", "saddle 5": "Si5 0.54 3.79 15.47; Si9 1.28 8.92 16.19; Si10 2.98 7.96 14.94; Si13 1.24 11.41 14.70; Ge14 3.50 11.64 15.55; Si21 0.01 5.53 13.96; Si25 0.24 9.50 13.89; Si26 3.85 9.83 13.93; Te145 -0.74 7.37 15.59", "saddle 6": "Si5 0.59 3.81 15.44; Si9 1.61 9.00 16.21; Si10 3.45 7.96 15.31; Si13 1.28 11.21 14.96; Ge14 3.59 11.66 15.50; Si21 0.08 5.53 13.90; Si25 0.10 9.55 13.74; Si26 3.82 9.78 13.94; Te145 -0.45 7.61 15.41", "saddle 7": "Si5 0.63 3.86 15.44; Si9 1.94 9.28 16.09; Si10 3.84 8.00 15.49; Si13 1.04 11.32 15.01; Ge14 3.44 11.60 15.42; Si21 0.11 5.60 13.92; Si25 0.07 9.63 13.69; Si26 3.77 9.73 13.89; Te145 -0.22 7.72 15.41", "the path's end": "Si5 0.63 3.87 15.42; Si9 2.08 10.44 16.68; Si10 3.29 7.76 15.53; Si13 0.58 11.48 15.25; Ge14 3.31 11.61 15.11; Si21 0.17 5.61 13.89; Si25 0.08 9.68 13.84; Si26 3.70 9.53 13.96; Te145 0.57 7.68 15.43"}, "notes_on_the_results": {"doubts": ["In at least one state a bare dimer is flat, with opposed spins, where the clean face's are buckled. ", "The program warned of the lowest product in HSE06-D3(BJ) (dispersion reference change)."]}, "run_times": ["relaxations with the learned potential PET-MAD and D3(BJ), 5 runs (145 atoms): 76 to 421 s each on 8 vCPUs (Intel Xeon).", "r²SCAN+rVV10 relaxation in our DFT code, with the learned potential PET-MAD choosing the steps, 12 runs (145 atoms): 81 to 248 s each on 16 vCPUs (AMD EPYC, AMD EPYC 9755, Intel Xeon, Intel Xeon Platinum 8375C).", "r²SCAN+rVV10 single point in our DFT code, with a search for lower electronic states, 42 runs (145 atoms): 171 to 1,118 s each on 16 vCPUs (AMD EPYC, AMD EPYC 9755, Intel Xeon, Intel Xeon 6975P-C).", "search for the step's paths with the learned potential PET-MAD and D3(BJ) (145 atoms): 4,927 s on 16 vCPUs (Intel Xeon).", "r²SCAN+rVV10 search for saddles and their ends in our DFT code, with the learned potential PET-MAD choosing the steps, 2 runs (145 atoms): 6,006 to 23,549 s each on 16 vCPUs (AMD EPYC).", "rev-vdW-DF2 single point in our DFT code, with a search for lower electronic states, 2 runs (145 atoms): 190 to 310 s each on 16 vCPUs (AMD EPYC 9755, Intel Xeon).", "RPBE single point in our DFT code, with a search for lower electronic states, 2 runs (145 atoms): 165 to 269 s each on 16 vCPUs (AMD EPYC 9755, Intel Xeon).", "HSE06-D3(BJ) single point in our DFT code, with a search for lower electronic states, 2 runs (145 atoms): 26 to 27 s each on one H100.", "rev-vdW-DF2 single points on 9 structures in our DFT code, with a search for lower electronic states (145 atoms): 2,842 s on 16 vCPUs (Intel Xeon).", "RPBE single points on 9 structures in our DFT code, with a search for lower electronic states (145 atoms): 1,241 s on 16 vCPUs (AMD EPYC).", "HSE06-D3(BJ) single points on 9 structures in our DFT code, with a search for lower electronic states (145 atoms): 260 s on one H100.", "r²SCAN+rVV10 force constants by finite differences in our DFT code, 10 runs (145 atoms): 395 to 3,669 s each on 16 vCPUs (AMD EPYC, AMD EPYC 9755, Intel Xeon)."]}